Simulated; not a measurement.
{"formula": "Sn3Sb2Se", "space_group": "P2_1/c", "property": "plasma frequency and Fermi velocity", "method": {"name": "r²SCAN+rVV10", "program": "The DFT code and BoltzTraP2 26.3.1", "known_error": "In our tests on 28 metals, its plasma frequencies missed the measured ones by 13% in the median and were mostly too high, most of all in the magnets Fe and FeSn, at 1.7 and 2.6 times the measured."}, "notes": ["BoltzTraP2 interpolated the bands from 13556 irreducible k-points. The sums over the Fermi surface are at 300 K, without spin–orbit coupling. The plasma frequency is Drude's, unscreened. All electrons are taken to have one mean free path λ, which isn't calculated. Correlations that make electrons heavier are left out."], "structure": {"cell": {"a": 6.061, "b": 12.852, "c": 8.619, "beta": 90.16}, "sites": [["Sn", "4e", 0.2287, 0.0823, 0.1197], ["Sn", "4e", 0.247, 0.7434, 0.6159], ["Sn", "4e", 0.2526, 0.0853, 0.621], ["Sb", "4e", 0.2489, 0.5828, 0.8762], ["Sb", "4e", 0.2554, 0.2505, 0.8755], ["Se", "4e", 0.2355, 0.5861, 0.3812]], "relaxed_in": "r²SCAN+rVV10", "starting_structure": "a calculated one from the Alexandria database"}, "values": {"plasma_frequency_eV": 4.33, "rms_fermi_velocity_1e5_m_per_s": 6.68, "resistivity_times_mean_free_path_1e-16_ohm_m2": 19.8, "lowest_plasma_frequency_eV": 4.11, "highest_plasma_frequency_eV": 4.71, "resistivity_times_mean_free_path_along_best_axis_1e-16_ohm_m2": 18.3, "resistivity_times_mean_free_path_along_worst_axis_1e-16_ohm_m2": 21.1}, "ground_state": {"method": "r²SCAN+rVV10", "program": "dft", "energy_above_hull_meV_per_atom": 35, "magnetic_order": "none"}, "notes_on_the_results": {"notes": ["The plasma frequency is 4.71 eV at 2° from the normal to the bc plane, 4.16 at 2° from c and 4.11 along b, with a root mean square of 4.33. On their own k-mesh, these sums have 0.45 states per eV and atom at the Fermi level.", "The resistivity times λ is 18.3 × 10⁻¹⁶ Ω m² at 5° from the normal to the bc plane, 20.1 at 5° from c and 21.1 along b, with a harmonic mean of 19.8."]}, "run_times": {"this_property": ["r²SCAN+rVV10 single point with band energies, 30 runs (24 atoms, 84 k-points): from 49 s (bands at 42 k-points) to 12 min (bands at 1,042 k-points) on 16 vCPUs, summing to 2.6 h.", "BoltzTraP2, band interpolation and Boltzmann transport, 5 runs (24 atoms, 12 bands): from 3 s (42 irreducible k-points) to 15 s (1,738 irreducible k-points) on 4 vCPUs (AMD EPYC), summing to 35 s.", "BoltzTraP2, band interpolation and Boltzmann transport, 2 runs (24 atoms, 12 bands): 48 s (4,961 irreducible k-points) and 10 min (13,556 irreducible k-points) on 32 vCPUs.", "Together these used 48 vCPU-hours."]}}